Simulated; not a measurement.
{"formula": "SrPt2AlGe", "space_group": "P4/nmm", "property": "Bader charges", "method": {"name": "r²SCAN, with Bader's analysis of the density", "program": "our DFT code", "known_error": "In our tests on over 100 crystals, our DFT code's and VASP's mean charges of an element differed by 0.01 e in the median, and by about 0.3 e at most, in perchlorates, where our DFT code's match a calculation with all the electrons."}, "notes": ["Sites are numbered by element in the order of the structure's list, and are given only where an element's atoms differ by 0.05 e or more.", "A Bader charge is not an oxidation state: in a salt it's usually smaller, and in an alloy it also counts how the atoms share the space.", "Our own script averages the atoms' charges, and gives any maximum of the density on a bond between two like atoms of a non-metal or metalloid to those atoms.", "Electrons between the atoms, as in an electride, count as an atom's unless the density has a maximum there.", "The values leave out spin–orbit coupling."], "values": {"mean_charges_e": {"Sr": 1.42, "Pt": -1.75, "Al": 1.83, "Ge": 0.26}, "charges_of_unlike_sites_e": {"Pt1": -0.83, "Pt2": -2.67}, "mean_basin_volumes_Å3": {"Sr": 17.5, "Pt": 28.1, "Al": 7.8, "Ge": 16.6}}, "structure": {"origin_choice": 2, "cell": {"a": 4.286, "c": 10.685}, "sites": [["Sr", "2c", 0.25, 0.25, 0.2454], ["Pt", "2a", 0.75, 0.25, 0], ["Pt", "2c", 0.25, 0.25, 0.6297], ["Al", "2b", 0.75, 0.25, 0.5], ["Ge", "2c", 0.25, 0.25, 0.8728]], "relaxed_in": "r²SCAN", "starting_structure": "a calculated one from the Open Quantum Materials Database"}, "ground_state": {"method": "r²SCAN", "program": "our DFT code", "energy_above_hull_meV_per_atom": 78, "magnetic_order": "none"}, "run_times": {"this_property": ["Our DFT code, r²SCAN single point with Bader charges (10 atoms, 432 k-points): 37 s on 4 vCPUs (Intel Xeon)."]}}